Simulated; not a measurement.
{"formula": "CoPd5Te", "space_group": "P4/mmm", "property": "Bader charges", "method": {"name": "r²SCAN, with Bader's analysis of the density", "program": "our DFT code", "known_error": "In our tests on over 100 crystals, our DFT code's and VASP's mean charges of an element differed by 0.01 e in the median, and by about 0.3 e at most, in perchlorates, where our DFT code's match a calculation with all the electrons."}, "notes": ["A Bader charge is not an oxidation state: in a salt it's usually smaller, and in an alloy it also counts how the atoms share the space.", "Our own script averages the atoms' charges, and gives any maximum of the density on a bond between two like atoms of a non-metal or metalloid to those atoms.", "Electrons between the atoms, as in an electride, count as an atom's unless the density has a maximum there.", "The values leave out spin–orbit coupling.", "The remaining notes are on the crystal's structure and ground state.", "r²SCAN can give a metal moments that are too large, or that the real one lacks, and can choose the wrong order.", "r²SCAN puts the magnetic metals Cr, Fe and Co too low in energy beside many of their compounds, so this crystal's energy above the hull may be too high."], "structure": {"cell": {"a": 3.981, "c": 7.321}, "sites": [["Co", "1a", 0, 0, 0], ["Pd", "1c", 0.5, 0.5, 0], ["Pd", "4i", 0, 0.5, 0.2542], ["Te", "1d", 0.5, 0.5, 0.5]], "relaxed_in": "r²SCAN", "starting_structure": "a calculated one from the Alexandria database"}, "values": {"mean_charges_e": {"Co": 0.63, "Pd": -0.19, "Te": 0.3}, "mean_basin_volumes_Å3": {"Co": 11.4, "Pd": 16.8, "Te": 20.8}}, "ground_state": {"method": "r²SCAN", "program": "our DFT code", "energy_above_hull_meV_per_atom": 31, "magnetic_order": "antiferromagnetic"}, "run_times": {"this_property": ["Our DFT code, r²SCAN single point with Bader charges (14 atoms, 392 k-points, spin-polarised): 16 s on 16 vCPUs (AMD EPYC)."]}}